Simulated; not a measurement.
{"property": "core-level binding energies and their shifts (XPS)", "surface": "α-cristobalite SiO₂(101) with 4.9 single silanols per nm²", "species": "What this step leaves on the surface.", "step": "β-hydride elimination, on α-cristobalite SiO₂(101) with 4.9 single silanols per nm²: first Hf(MeCp)₂Me(OMe) binds at O–H and loses Me as CH₄; and in this step the grafted group's OMe gives a hydrogen to the central atom and leaves", "equation": "O–Hf(MeCp)₂(OMe)* → O–HfH(MeCp)₂* + H₂C=O", "notation": "A star marks what is bound to the surface. The atoms before a grafted atom count the surface's hydrogens that its ligands have taken, and it may be bonded to more. MeCp is methylcyclopentadienyl, Me is methyl and OMe is methoxo.", "molecules": ["Hf(MeCp)₂Me(OMe), methoxo(methyl)bis(methylcyclopentadienyl)hafnium"], "structure_from": "r²SCAN+rVV10 in our DFT code relaxed it, after a search with a learned potential. In that functional the step's energy is +2.66 eV, where a negative one is downhill. That doesn't show that the step occurs, and the product may have lower forms.", "series": ["Core levels after a step on α-cristobalite SiO₂(101) with 4.9 single silanols per nm²: first M(MeCp)₂Me(OMe) binds at O–H and loses Me as CH₄; and in this step the grafted group's OMe gives a hydrogen to the central atom and leaves, changing the central atom M"], "slab": "The slab was cut from the bulk crystal, with two sheets of tetrahedra. Its lowest layers are held at the bulk's places, and their cut bonds are capped with H. Its top was annealed with the learned potential PET-MAD-S 1.6, and r²SCAN+rVV10 then chose among several forms. Here its cell has 64 O, 32 Si, 30 H, Hf and 12 C in all, on 1.63 nm², which makes 0.61 of the added species per nm².", "definition": "A binding energy is the energy that takes one electron out of that atom's core shell, with the other electrons relaxed and the nuclei held, as in the main line of an X-ray photoelectron spectrum (XPS). It counts from the clean face's vacuum level, with the substrate's own lines held where they are on the clean face, as spectra are aligned in practice. A measured spectrum counts from the sample's Fermi level, and so lies several eV lower, so it's the distances between the lines here, the substrate's included, that compare with one. A shift is this line less the other, so that a positive one is a higher binding energy. Its initial-state part is the change in the depth of the shell's Kohn–Sham level without a hole, and its final-state part is the rest, which is negative where the hole is better screened. Satellites, multiplets and vibrations are left out.", "method": "Plane-wave PAW DFT in VASP 6.6.1, in r²SCAN, HSE06 and PBEsol, all on that one structure, with a cutoff of 450 eV, real-space projectors, Gaussian smearing of 0.05 eV, the Γ point, and the Coulomb kernel cut off across the vacuum. The PAW files are O, Si_GW, H, Hf_sv_GW and C. Each energy is the difference of two self-consistent total energies, with and without the hole (ΔSCF). The hole is spherical and has no spin, and the rest of the core is frozen. The runs have no spin. The electron leaves the slab. Our own classical correction turns the thin slab, with a hole in every cell, into a thick solid with one hole. It treats the hole as a charge in a layered dielectric (after Komsa and Pasquarello, Phys. Rev. Lett. 110, 095505, 2013), whose permittivity is the slab's own answer to a field in r²SCAN. With a hole the bands' fillings are held, with few or no empty bands, so VASP's warnings of too few bands and of their order are expected. The energy is minimised until a step gains under 3 meV, or for at most 16 steps (twice, if those still gain over 30), in PBEsol from the ground state's orbitals, and then in each other functional from the last one's. That aims at the state which grows out of the ground state, though where the hole pulls an empty level down, electrons can drift into it. Charges are Bader's, from critic2, and count the hole's own. They're only a rough guide to a shift, since a hole makes its atom's basin swell, and the border between two atoms of one element moves easily. So a species' gain of Bader electrons overstates what the hole draws from the slab, most of all where its atom is bonded to the surface. A bond here is a distance within about 0.4 Å of the sum of two covalent radii.", "scale": "The calculation gives only differences, so each functional is made to match one measured line of each element, which no shift depends on: Hf 4f7/2 at 14.2 eV from the Fermi level in hafnium (as given by the X-Ray Data Booklet), with HSE06 made to match r²SCAN on HfCl4 gas instead; C 1s at 290.84 eV in CH4 gas (as given by Wang and Chong, 2025); O 1s at 539.9 eV in H2O gas (as given by Ozaki et al., 2016); Si 2p3/2 at 107.1 eV in SiH4 gas (our estimate from the 107.3 eV that Ozaki et al., 2016 give for Si 2p, which we take for the doublet's centre). ", "known_errors": "Our lab check was on OH, water and small molecules on oxides, half of them on TiO₂. r²SCAN missed 14 measured shifts between two lines of one element in one sample by 0.30 eV on average, or 11% of their mean size (HSE06 by 0.31 eV and PBEsol by 0.29 eV), and by 1.1 at most, and had the right sign in 14 of the 14 of 0.2 eV or more. It missed 4 distances between lines of unlike elements by 0.34 eV on average, or 0.16% (HSE06 by 0.26 eV and PBEsol by 0.53 eV), and by 0.5 at most. That met our own marks. It had no case like this one, with such a species on this sort of substrate, so these values' errors may be larger. A transition metal's own line in a compound is less sure: r²SCAN missed 6 measured shifts of Ti, Cr, Fe and Co between gases by 0.45 eV on average, or 18% (HSE06 by 0.30 eV). The scale of Hf is set in a metallic crystal, and carries over to other materials less well. On such scales r²SCAN's binding energies of gases were off from measurements by -0.1 to +0.1 eV for Sn, -1.2 to -0.3 eV for Ti, -1.1 to -0.3 eV for Cr, +0.3 to +0.4 eV for Fe and +0.2 to +0.9 eV for Co (at most 0.3%), and no other element was tested. A distance between such a line and another element's has that error too, and shifts between like compounds should be surer. On the molecules by which we chose the PAW files, r²SCAN's shifts differed on average from those of all-electron PySCF, whose whole core relaxes, by 0.04 eV for Hf (2%; 3 molecules; 0.25 eV in the final-state part alone), 0.05 eV for C (1%; 10 molecules; 0.03 eV in the final-state part alone), 0.03 eV for O (2%; 8 molecules; 0.05 eV in the final-state part alone) and 0.18 eV for Si (7%; 6 molecules; 0.11 eV in the final-state part alone). In tests on a few insulators and semiconductors, a line moved by 0.03 eV on average and 0.16 at most with the holes twice as far apart, at the same coverage (21 holes, in PBEsol); by 0.03 eV on average and 0.10 at most with a thicker slab (9 holes, in PBEsol); by 0.01 eV on average and 0.08 at most with a finer k-mesh (15 holes, in PBEsol); by 0.03 eV on average and 0.13 at most with a cutoff of 600 eV and exact projectors (9 holes, in r²SCAN). Between our thin slabs of one compound, the distance of the substrate's own lines from each other varies by up to about 0.4 eV (0.7 in SrTiO₃). No shift of a surface species from a free molecule was checked against measurements, and such a one also has the error of the face's vacuum level. The lines are for this coverage, and include the field of the species in the other cells. In three PBEsol tests outside metals, a quarter of the coverage moved a line by 0.14 to 0.37 eV, or 14 to 27% of the species' change to the vacuum level. A line also depends on its structure: bonds 0.02 Å shorter moved one molecule's Hf 4f by 0.22 eV.", "substrate": {"about": "Its own lines are of a hole on one atom near the clean slab's middle, which is only 4 Å under its outermost atoms, moved by their initial-state shifts to the mean of that element's atoms there.", "binding_energy_eV": {"Si 2p3/2": {"r²SCAN": 108.64, "HSE06": 108.69, "PBEsol": 108.4}, "O 1s": {"r²SCAN": 537.97, "HSE06": 537.95, "PBEsol": 537.94}}, "electronic_permittivity_in_the_slab's_middle_in_r²SCAN": 2.2, "change_of_the_vacuum_level_from_the_clean_face's_in_r²SCAN_eV": -0.8}, "lines": [{"line": "Hf 4f7/2", "atom": "Hf1", "which_is": "Hf in C12H15Hf, bonded to H and 10 C, and to O of the surface", "atoms_like_it_with_itself": 1, "bond_lengths_ang": {"H": [1.87], "C": "2.45 to 2.56", "surface O": [1.97]}, "height_over_the_clean_face's_outermost_heavy_atom_ang": 1.9, "binding_energy_eV": {"r²SCAN": 21.53, "HSE06": 21.38, "PBEsol": 21.28}, "shifts": [{"from": "free Hf(MeCp)2Me(OMe)'s Hf bonded to O and 11 C", "eV": {"r²SCAN": 0.69, "HSE06": 0.69, "PBEsol": 0.67}, "initial-state_part_in_r²SCAN_eV": 1.26, "final-state_part_in_r²SCAN_eV": -0.57}], "in_r²SCAN": {"bader_charge_without_and_with_the_hole_e": [2.19, 2.09], "species'_gain_of_bader_electrons_with_the_hole": 0.2, "correction_for_the_hole's_images_already_included_eV": 2.28}}, {"line": "C 1s", "atom": "C2", "which_is": "C in C12H15Hf, bonded to H, 2 C and Hf", "atoms_like_it_with_itself": 8, "bond_lengths_ang": {"H": [1.08], "C": [1.41, 1.41], "Hf": [2.48]}, "height_over_the_clean_face's_outermost_heavy_atom_ang": 2.5, "binding_energy_eV": {"r²SCAN": 290.2, "HSE06": 290.29, "PBEsol": 290.26}, "shifts": [{"from": "free Hf(MeCp)2Me(OMe)'s C bonded to H, 2 C and Hf (the mean of 8 such atoms, at 289.80 eV in r²SCAN, which lie from 289.61 to 289.94)", "eV": {"r²SCAN": 0.4, "HSE06": 0.41, "PBEsol": 0.36}, "initial-state_part_in_r²SCAN_eV": 0.89, "final-state_part_in_r²SCAN_eV": -0.49}], "in_r²SCAN": {"bader_charge_without_and_with_the_hole_e": [-0.04, -1.27], "species'_gain_of_bader_electrons_with_the_hole": 0.09, "range_of_the_like_atoms'_initial-state_shifts_from_this_one_eV": [-0.19, 0.16], "correction_for_the_hole's_images_already_included_eV": 2.31}}, {"line": "C 1s", "atom": "C3", "which_is": "C in C12H15Hf, bonded to 3 C and Hf", "atoms_like_it_with_itself": 2, "bond_lengths_ang": {"C": [1.42, 1.42, 1.49], "Hf": [2.55]}, "height_over_the_clean_face's_outermost_heavy_atom_ang": 3.0, "binding_energy_eV": {"r²SCAN": 290.54, "HSE06": 290.64, "PBEsol": 290.63}, "shifts": [{"from": "free Hf(MeCp)2Me(OMe)'s C bonded to 3 C and Hf", "eV": {"r²SCAN": 0.54, "HSE06": 0.55, "PBEsol": 0.51}, "initial-state_part_in_r²SCAN_eV": 1.03, "final-state_part_in_r²SCAN_eV": -0.49}], "in_r²SCAN": {"bader_charge_without_and_with_the_hole_e": [-0.14, -1.25], "species'_gain_of_bader_electrons_with_the_hole": 0.09, "correction_for_the_hole's_images_already_included_eV": 2.32}}, {"line": "C 1s", "atom": "C4", "which_is": "C in C12H15Hf, bonded to 3 H and C", "atoms_like_it_with_itself": 2, "bond_lengths_ang": {"H": [1.09, 1.09, 1.09], "C": [1.49]}, "height_over_the_clean_face's_outermost_heavy_atom_ang": 3.0, "binding_energy_eV": {"r²SCAN": 290.62, "HSE06": 290.65, "PBEsol": 290.58}, "shifts": [{"from": "free Hf(MeCp)2Me(OMe)'s C bonded to 3 H and C", "eV": {"r²SCAN": 0.12, "HSE06": 0.15, "PBEsol": 0.08}, "initial-state_part_in_r²SCAN_eV": 0.6, "final-state_part_in_r²SCAN_eV": -0.48}], "in_r²SCAN": {"bader_charge_without_and_with_the_hole_e": [0.02, -1.14], "species'_gain_of_bader_electrons_with_the_hole": 0.07, "range_of_the_like_atoms'_initial-state_shifts_from_this_one_eV": [0.0, 0.12], "correction_for_the_hole's_images_already_included_eV": 2.34}}, {"line": "O 1s", "atom": "O5", "which_is": "surface O bonded to Si, and to Hf of the species", "atoms_like_it_with_itself": 1, "bond_lengths_ang": {"Si": [1.6], "species Hf": [1.97]}, "height_over_the_clean_face's_outermost_heavy_atom_ang": 0.1, "binding_energy_eV": {"r²SCAN": 536.54, "HSE06": 536.48, "PBEsol": 536.63}, "shifts": [{"from": "the substrate's own line", "eV": {"r²SCAN": -1.44, "HSE06": -1.48, "PBEsol": -1.31}, "initial-state_part_in_r²SCAN_eV": -0.67, "final-state_part_in_r²SCAN_eV": -0.77}], "in_r²SCAN": {"bader_charge_without_and_with_the_hole_e": [-1.45, -0.83], "correction_for_the_hole's_images_already_included_eV": 2.17}}], "agreement_of_the_functionals": {"shifts_whose_sign_they_agree_on": 4, "shifts_whose_sign_they_disagree_on": 0, "other_shifts_within_0.1_eV_of_zero_in_one_or_more": 1, "their_mean_span": "0.07 eV, or 11% of the shifts' mean size"}, "clean_face's_top_atoms'_binding_energies_in_r²SCAN_eV": ["O bonded to H and Si, 0.3 Å deep: 538.52", "O bonded to 2 Si, 1.3 Å deep: 538.13", "O bonded to 2 Si, 1.9 Å deep: 538.04", "O bonded to 2 Si, 2.9 Å deep: 537.98"], "structure": {"about": "In Å, with z along the outward normal. The atoms with lines are numbered, and the rest of the species and the slab's nearest atoms follow.", "cell_ang": [[12.857, 0.0, 0.0], [-2.052, 12.692, 0.0], [0.0, 0.0, 24.0]], "atoms": ["Hf1 0.00 0.00 0.00", "C2 0.28 -2.39 0.61", "C3 -1.77 -1.47 1.10", "C4 -3.24 -1.21 1.12", "O5 0.63 -0.59 -1.77", "C 0.56 1.75 1.70", "C -0.14 2.46 0.70", "C -1.40 3.24 0.88", "C 0.65 2.39 -0.49", "C 1.83 1.67 -0.19", "C 1.77 1.25 1.15", "H 0.22 1.63 2.72", "H -1.86 3.49 -0.07", "H -1.17 4.18 1.40", "H -2.13 2.70 1.48", "H 0.39 2.82 -1.44", "H 2.62 1.43 -0.90", "H 2.53 0.69 1.68", "C -0.85 -1.07 2.09", "C -1.06 -2.28 0.17", "C 0.42 -1.63 1.79", "H -1.09 -0.46 2.95", "H -3.47 -0.23 1.53", "H -3.74 -1.96 1.75", "H -3.67 -1.28 0.12", "H -1.46 -2.72 -0.73", "H 1.06 -2.92 0.08", "H 1.32 -1.52 2.38", "H -1.66 0.58 -0.65", "Si 0.87 -0.02 -3.25", "H -2.61 1.79 -1.45", "H -2.40 -0.60 -1.79", "O -3.11 -1.11 -2.20", "O 2.15 0.98 -3.24", "O -3.22 2.43 -1.85", "H 1.88 -4.16 -1.90", "O -0.45 0.84 -3.68", "O 0.96 -4.33 -2.16", "O 1.07 -1.18 -4.36", "O 0.91 4.25 -3.94", "O -1.59 4.08 -3.22", "O -2.16 -3.10 -3.74", "Si 3.20 1.73 -4.20", "Si -2.88 3.10 -3.29", "Si -3.02 -1.73 -3.69", "O 2.67 5.34 -2.25", "O 3.32 3.30 -3.83", "Si -0.56 4.86 -4.20", "Si 2.45 4.65 -3.71"]}, "run_times": ["the ground state of a slab in VASP, in PBEsol and then r²SCAN and then HSE06, with its answer to a field (139 atoms): 1,756 s on 16 vCPUs (Intel Xeon).", "a core hole of a slab in VASP, in PBEsol and then r²SCAN and then HSE06, 5 runs (139 atoms): 1,151 to 1,453 s each on 16 vCPUs (AMD EPYC)."]}